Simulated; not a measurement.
{"film": "amorphous In–Ga–Zn oxide (In:Ga:Zn = 2:1:1)", "defect": "an oxygen vacancy", "series": "Oxygen vacancies in amorphous In–Ga–Zn oxide (In:Ga:Zn = 2:1:1), from site to site", "method": "Plane-wave PAW DFT in our DFT code, at the one k-point (¼, ¼, ¼) and at the film's own fixed lattice. r²SCAN found the structures, with the middle of a smooth cutoff at 330 eV in the searches and then at 540 eV. HSE06, DD-PBE0 and HISS are single points at those structures, at 510 eV. DD-PBE0 has 1/ε∞ = 0.267 of exact exchange, by the film's calculated ε∞, and HISS is a double range-separated hybrid. An even number of electrons was relaxed without spin, and then tested for a lower magnetic state in r²SCAN, but in the hybrids only at saddles with a narrow gap. \"HSE06, relaxed\" is no single point, but has each structure converged again in HSE06. At each charge DFT relaxed starting structures about the site, and for a full shell that stayed there a learned potential proposed more. The lowest form at the site was taken, which needn't be the lowest in the cell. Where hops were searched, it then settled, step by step, into any lower minimum that it reaches with its electrons kept, either over less than 0.2 eV or, if that minimum is no hop away, by a way no higher than its lowest hop. Values are for the settled form unless they say otherwise. A vacancy lies at that O site of the perfect film which is left over when all O are matched to those by the least movement, so it can move while trapped electrons stay on some of the same metals. An ionised one often settles at another site, and its main level then includes that move. Annealing, which wasn't done, would let an ionised one find lower sites and the glass close up further about it, and so raise its levels. A formation energy has the Fermi level at the conduction edge, counts O from ½O₂ and H from ½H₂ at rest, and has Kumagai and Oba's correction for a charge's images. A level (q/q′) is the Fermi level at which those charges tie. Levels are counted from the same method's conduction edge in the perfect cell, with its atoms at rest, so a negative one is in the gap and a positive one in the band. That edge is at Γ, from a 2×2×2 mesh. Electrons that spread over more than a quarter of the atoms are the band's, and give no value. Atoms' shares and charges, lengths and harmonic wavenumbers are r²SCAN's. A free energy adds the ideal gas and three modes for each atom that comes or goes, and no other change in the film's vibrations or edges. To see whether the glass itself had relaxed, each full shell's form was undone, with any missing O put back in the best of up to 25 holes. A form one hop away wasn't, and may include such a gain. It's the end of one of the lowest few hops, and others may end lower. In, Ga and Zn count as bonded to O within 2.65, 2.35 and 2.5 Å, and to H within 2.45, 2.2 and 2.25. A bond to O is broken or made if it passes that by 0.15 Å on both sides. Coordinates are in Å from the O, the vacant site, the H or the middle of two H.", "film's_making": "The film is modelled by 8 cubic, periodic and stoichiometric cells of 171 atoms, with no surface and no hydrogen of their own. A learned potential cooled each from a melt, at 10 K/ps from 1,900 to 700 K, at no pressure. r²SCAN relaxed the cells to zero pressure, though a cube keeps a shear stress of about 1 GPa, and aged them: it put a vacancy (neutral, and +2) or a proton at each O, or a hydride beside each metal atom, relaxed, undid that and relaxed again, and kept any form that was over 0.04 eV lower with no O–O or metal–metal bond. A wider search can still find lower ones. A sputtered or ALD film isn't made so, and its structure may differ.", "known_errors": "At 34 sites r²SCAN's search was repeated with twice the effort and another seed. Of their 60 forms, 49 kept their energy within 0.05 eV. Seven came out lower, by up to 0.4 eV (about 30% of r²SCAN's gap), and four higher, by up to 0.75. Forms in five compositions were relaxed again in cells eight times as large, in r²SCAN at the lower cutoff and with no new search. Some bare vacancies then gave their electrons to the band, and fell by 0.4 to 1.5 eV (30% of r²SCAN's gap or more), so the small cell can hold forms that a film wouldn't. They were all three neutral ones whose filled level lay within 0.3 eV of the conduction edge, three of 13 from there to 0.7, and seven of nine at +1 within 0.6, but none of 13 deeper forms. With electrons kept at the defect, 39 levels moved by 0.05 eV (root mean square; 4% of that gap), and 81 formation energies by 0.06, but 20 others, in which more than five atoms move over 0.5 Å, by 0.18 (15%). At the same structures, 16 r²SCAN levels differed in VASP by 0.04 eV, and 40 formation energies by 0.07 (root mean squares; 3 and 5% of the gap). From each method's conduction edge, 29 levels lay on average 0.57 eV higher in r²SCAN than in the RPA with G₀W₀'s edge, and 0.40 higher in HSE06 (19 and 14% of G₀W₀'s gap). DD-PBE0's and HISS's differed from the RPA's by 2 and 5% of it (root mean squares), though their gaps are 17% wider. Where the ionised vacancy barely stays at its site, how far it settles depends on the search. ", "lab_check": "We found no measured thermodynamic level or formation energy of this defect in an amorphous film, so those and their trends with composition are unchecked. In crystalline ZnO, each method makes the vacancy deep, with no stable +1 charge, as is observed. Its filled level's depth there was 32% (1.0 eV) less than its absorption peak's energy in HSE06, which misses our bar of 0.8 eV, and 9 to 11% less in DD-PBE0 and HISS. With no bar set, 53 neutral vacancies' filled levels in amorphous InGaZnO₄ were compared with the mean optical depths of states in two sorts of transistor, which were put down to vacancies only by comparison with DFT. On average HSE06's were 17 and 31% too shallow, DD-PBE0's 36 and 13% too deep, and HISS's within 15%. HSE06's gap of amorphous InGaZnO₄ is 21% under measured ones, and DD-PBE0's and HISS's are 8 to 9% over.", "cell": {"atoms": "In36 Ga18 Zn18 O99", "side_Å": 13.11, "film's_density_g/cm³": 6.1}, "site": "cell 7, site 149 (In3Zn), an O that was chosen at random, apart from its cell's others", "that_O_in_the_perfect_film": {"its_metals_(and_how_many_O_each_has)": "Zn at 1.99 Å (4 O), In at 2.09 Å (5 O), In at 2.16 Å (5 O), In at 2.34 Å (6 O)", "Bader_charge_e": -1.29, "electron's_potential_energy_over_the_mean_at_O_eV": 0.42, "atoms_within_3.5_Å_xyz": "O 0.00 0.00 0.00; Zn -1.29 -0.12 1.51; In 2.08 -0.22 0.02; In -0.35 -1.55 -1.46; In -0.05 2.29 0.50; O -2.02 1.53 0.50; O 1.42 -2.25 -0.55; O 2.00 1.92 0.26; O -0.07 0.29 2.89; O 0.58 -0.33 -2.87; O -2.43 -1.04 -1.52; O 0.05 2.83 -1.66; O -2.62 -1.45 1.60; O 2.69 -1.07 1.83; In -3.20 0.85 -1.01"}, "cell's_gap_eV": {"r²SCAN": 1.35, "HSE06": 2.47, "DD-PBE0": 3.33, "HISS": 3.39, "HSE06, relaxed": 2.51}, "calculated_static_permittivity_in_the_correction": 13.8, "charges": [{"charge": "+2", "starting_structures": "27", "film's_change": {"furthest_move": "Zn by 1.02 Å", "move_over_0.5_Å": "2 Zn, 1 O and 1 In", "bonds_broken": "2 In–O and 1 Zn–O", "bonds_made": "3 In–O and 3 Zn–O"}, "atoms_within_3.5_Å_xyz": "In 2.20 -0.26 -0.10; O -1.80 1.49 0.52; O 1.17 -2.06 -0.55; In 0.06 2.38 0.96; O 1.93 1.76 0.28; Zn -1.72 0.14 2.02; O 0.03 0.63 2.59; In -0.42 -1.86 -1.90; O 0.63 -0.28 -2.79; O -2.34 -1.06 -1.45; O 0.06 2.74 -1.63; In -3.07 0.85 -0.98; O 2.67 -1.04 1.75; Zn 1.17 -0.91 3.09; O -2.71 -1.39 1.64", "formation_energy_eV": {"r²SCAN": 1.98, "HSE06": 2.11, "DD-PBE0": 2.88, "HISS": 3.17, "HSE06, relaxed": 2.16}, "of_which_the_images'_correction_in_r²SCAN_eV": 0.37}, {"charge": "+1", "starting_structures": "4, of which 3 gave electrons to the conduction band", "trapped_electrons": {"of_the_highest_filled_level": "In with 4 O has 21% (and gains 0.40 e)"}, "film's_change": {"furthest_move": "In by 1.65 Å", "move_over_0.5_Å": "1 In, 1 O and 1 Zn", "bonds_broken": "2 In–O", "bonds_made": "3 In–O and 3 Zn–O"}, "trapped_electrons'_Kohn–Sham_level_eV": {"r²SCAN": -0.33, "HSE06": -0.76, "DD-PBE0": -1.49, "HISS": -1.15, "HSE06, relaxed": -1.02}, "formation_energy_eV": {"r²SCAN": 3.72, "HSE06": 3.69, "DD-PBE0": 4.12, "HISS": 4.58, "HSE06, relaxed": 3.71}, "of_which_the_images'_correction_in_r²SCAN_eV": 0.13}, {"charge": "0", "starting_structures": "35, of which 22 gave electrons to the conduction band", "trapped_electrons": {"of_the_highest_filled_level": "Zn with 3 O has 15% (and gains 0.43 e), In with 4 O has 12% (and gains 0.42 e), In with 4 O has 5% (and gains 0.17 e)", "closest_of_those_metals": "Zn–In at 2.83 Å, against 3.42 in the perfect film"}, "film's_change": {"furthest_move": "Zn by 0.49 Å"}, "atoms_within_3.5_Å_xyz": "Zn -1.02 -0.28 1.13; In -0.40 -1.57 -1.32; In 2.11 -0.23 0.01; O -1.85 1.46 0.45; In -0.01 2.47 0.70; O 0.01 0.39 2.61; O 1.46 -2.19 -0.50; O 1.93 1.85 0.28; O 0.55 -0.35 -2.77; O -2.49 -1.00 -1.57; O 0.04 2.83 -1.60; O -2.55 -1.39 1.57; O 2.73 -1.06 1.83; In -3.17 0.90 -1.03", "trapped_electrons'_Kohn–Sham_level_eV": {"r²SCAN": -0.14, "HSE06": -0.53, "DD-PBE0": -1.24, "HISS": -0.83, "HSE06, relaxed": -0.74}, "formation_energy_eV": {"r²SCAN": 3.35, "HSE06": 3.23, "DD-PBE0": 3.31, "HISS": 3.85, "HSE06, relaxed": 3.21}}], "level_(+2/0)_from_the_conduction_edge_eV": {"r²SCAN": 0.69, "HSE06": 0.56, "DD-PBE0": 0.22, "HISS": 0.34, "HSE06, relaxed": 0.53}, "stable_charge_at_the_conduction_edge,_before_any_hop": {"r²SCAN": "+2", "HSE06": "+2", "DD-PBE0": "+2", "HISS": "+2", "HSE06, relaxed": "+2"}, "those_methods_agree_on_it": true, "levels_with_every_charge_at_the_chosen_site_eV": {"(+2/+1)": {"r²SCAN": 1.74, "HSE06": 1.58, "DD-PBE0": 1.25, "HISS": 1.4, "HSE06, relaxed": 1.55}, "(+1/0)": {"r²SCAN": -0.37, "HSE06": -0.46, "DD-PBE0": -0.81, "HISS": -0.72, "HSE06, relaxed": -0.5}}, "correlation_energy_U_there,_the_second_electron's_level_less_the_first's_eV": {"r²SCAN": -2.11, "HSE06": -2.05, "DD-PBE0": -2.06, "HISS": -2.13, "HSE06, relaxed": -2.05}, "repeats": [{"method": "r²SCAN in VASP 6.6.1, with its usual PAW potentials (In_d, Ga_d, Zn, O and H), at 600 eV and at the same k-point and structures. Where a filled level lies within 0.5 eV of the conduction edge, the lower of a singlet and a triplet is taken. A charged cell's PBEsol start warns of BRMIX, as it begins from neutral atoms. The gases, the alignment, the gap and the edge are VASP's own, the last two from a run at Γ alone.", "cell's_gap_eV": 1.34, "formation_energy_by_charge_eV": {"+2": 2.03, "0": 3.36}, "level_(+2/0)_from_the_conduction_edge_eV": 0.66}, {"method": "Exact exchange with RPA correlation in our DFT code, on r²SCAN's orbitals, with a screening cutoff of 200 eV and at the same k-point and structures. The program warns of so coarse a mesh, but in one InGaZnO₄ cell a 2×2×2 one moved a level and two barriers by under 0.01 eV (about 1% of a barrier). The gap and the edge are G₀W₀'s, on r²SCAN, with a 2×2×2 mesh and a screening cutoff of 100 eV, and the images' correction is r²SCAN's.", "cell's_gap_eV": 2.79, "level_(+2/0)_from_the_conduction_edge_eV": 0.3}], "notes": ["At charge +2, the film doesn't go back once the defect is undone, but in r²SCAN stays 0.07 eV over where it began.", "At charge +1, in r²SCAN, the highest filled level lies over the conduction edge or within 0.6 eV of it, so in a larger cell the band may take its electrons.", "At charge 0, in r²SCAN, the highest filled level lies over the conduction edge or within 0.3 eV of it, so in a larger cell the band may take its electrons.", "At charge 0, r²SCAN's search found a way under 0.2 eV high on which it gives electrons to the conduction band."], "note_on_the_runs": "A run of rough relaxations has up to four, with the time of all and the steps of the longest.", "run_times": ["rough r²SCAN relaxations of a search, in our DFT code, 28 runs (170 to 171 atoms): 74 to 666 s each on 8 vCPUs (AMD EPYC, Intel Xeon).", "relaxations with a learned potential, and not DFT, 2 runs (170 atoms): 6 to 7 s each on one shared H100.", "r²SCAN relaxation and single point, in our DFT code, 4 runs (170 to 171 atoms): 233 to 380 s each on 8 vCPUs (AMD EPYC).", "single points in HSE06, DD-PBE0, HISS, with the search for lower states, in our DFT code, 3 runs (170 to 171 atoms): 38 to 54 s each on one H200.", "HSE06 relaxation and single point, in our DFT code, 3 runs (170 to 171 atoms): 22 to 31 s each on one H200.", "rough r²SCAN relaxations of a search, in our DFT code (170 atoms): 172 s on 4 vCPUs (AMD EPYC).", "single points in HSE06, DD-PBE0, HISS, with the search for lower states, in our DFT code (170 atoms): 4,805 s on 16 vCPUs (AMD EPYC).", "HSE06 relaxation and single point, in our DFT code (170 atoms): 2,084 s on 16 vCPUs (AMD EPYC).", "the molecule O₂ in each method, in our DFT code (2 atoms): 291 s on 8 vCPUs (AMD EPYC).", "r²SCAN force constants by finite differences, in our DFT code (171 atoms): 301 s on 8 vCPUs (AMD EPYC).", "single point with r²SCAN, then GW, in our DFT code (171 atoms): 37 s on one H200.", "single point with r²SCAN, then the RPA, in our DFT code, 2 runs (170 atoms): 98 to 108 s each on one H200.", "r²SCAN relaxation and single point, in our DFT code (171 atoms): 12 s on one H200.", "single points in r²SCAN, HSE06, DD-PBE0, HISS, with the search for lower states, in our DFT code (171 atoms): 121 s on one H200.", "single points in HSE06, with the search for lower states, in our DFT code (171 atoms): 41 s on one H200."]}